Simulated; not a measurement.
{"formula": "CsAgBiCl6", "space_group": "C2", "property": "magnetic ground state among collinear orders", "method": {"name": "r²SCAN+rVV10", "program": "dft", "known_error": "On insulators without a U in our tests, it told rightly whether a magnet has a net moment or is an antiferromagnet in 124 of 135, missed measured ordered moments by 0.4 μB on average, and gave an order to 9 of 22 that really have none. Its competing phases and elements may have used any of our builds. Put on one zero, their energies agreed within 0.13 meV per atom in nine of ten, but about one magnetic run in fifty ended in another state."}, "notes": ["The moments are spins alone, and a site's is that within a sphere whose radius is about 0.4 of its atom's shortest bond.", "A label such as Cl1 counts that element's sites, in the structure's order.", "The values with spin–orbit coupling rest on a further run, with no atom moved and the spins started along c. All the others leave it out.", "Without a U, the gap in r²SCAN+rVV10 of a compound with moments on an open d shell can be several times too narrow."], "caution": "Some of these results are doubtful; see the notes after them.", "values": {"magnetic_order": "antiferromagnetic", "kind_of_order_is_decided_in_this_method": false, "net_moment_μB_per_formula_unit": 0.0, "site_moments_μB": {"Ag": [0.4, -0.4], "Cl1": [0.13, -0.13], "Cl3": [0.11, -0.11]}, "with_spin_orbit": {"sizes_of_spin_moments_μB": {"Ag": 0.4}}, "without_it_on_the_same_k_points": {"sizes_of_spin_moments_μB": {"Ag": 0.4}}, "list_of_orders": [{"order": "the ground state's order (spins opposed in all of the Ag–Ag pairs at 6.82 Å and all at 7.58 Å)", "energy_meV_per_magnetic_atom": -0.7}, {"order": "spins opposed in half of the Ag–Ag pairs at 6.82 Å and none at 7.58 Å", "energy_meV_per_magnetic_atom": -0.5}, {"order": "spins opposed in none of the Ag–Ag pairs at 6.82 Å and all at 7.58 Å", "energy_meV_per_magnetic_atom": -0.5}, {"order": "spins opposed in half of the Ag–Ag pairs at 6.82 Å and all at 7.58 Å", "energy_meV_per_magnetic_atom": -0.3}, {"order": "parallel spins", "energy_meV_per_magnetic_atom": 0}]}, "structure": {"cell": {"a": 7.125, "b": 11.625, "c": 7.58, "beta": 93.67}, "sites": [["Cs", "2a", 0, 0, 0], ["Ag", "2b", 0, 0.6842, 0.5], ["Bi", "2b", 0, 0.3428, 0.5], ["Cl", "4c", 0.1227, 0.5345, 0.7052], ["Cl", "4c", 0.1772, 0.2064, 0.7287], ["Cl", "4c", 0.177, 0.8324, 0.6785]], "relaxed_in": "r²SCAN+rVV10", "starting_structure": "a calculated one from the Alexandria database"}, "ground_state": {"method": "r²SCAN+rVV10", "program": "dft", "energy_above_hull_meV_per_atom": 80}, "notes_on_the_results": {"notes": ["By their coarse meshes of k-points, the list's energies can be several meV off.", "The lowest orders that were compared lie within 1 meV per magnetic atom of each other, so in this method the crystal would order only below about 10 K, if at all, unless other pairs of spins couple more strongly.", "The magnetic order is undecided, since the lowest states are too close to rank with confidence. One of them has a net moment of 1.0 μB per formula unit, and the values are for another. Spins are opposed in all of the Ag–Ag pairs at 6.82 Å and in none at 7.12 Å. With its spins parallel, the net moment is 1.00 μB per formula unit, which counts the spin outside the spheres too.", "This is the lowest state found from seven collinear starts. The list's distances and energies, per Ag, are from rougher runs with fewer k-points, on the structure relaxed from parallel spins. With the full k-points, and relaxed only where that promised a gain, this state lies 0.7 meV per Ag below parallel spins. Relaxing this order promised next to no gain, so its structure is the one to which the parallel start relaxed. The gap depends on the order: in r²SCAN+rVV10 and on the same k-points, another state, with a net moment of 1.0 μB per formula unit, has a gap that is 0.11 eV narrower. The list leaves out further states, from −0.3 up."]}}